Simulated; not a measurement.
{"formula": "C10H7BF2N2O2", "space_group": "P-1", "property": "orbital make-up of the electronic states", "method": {"name": "r²SCAN+rVV10, with Löwdin's projections of the states", "program": "our DFT code", "known_error": "In our tests on 61 crystals, our DFT code and VASP agreed within 0.05 eV on a centre and 1 point on a share nine times in ten, but another choice of orbitals often changes a share by 10 to 60% of itself, and typically moves a centre by 0.1 eV, or by 0.3 for an early metal's d and 0.7 for a metal's p."}, "notes": ["Our DFT code projects the states on free atoms' orbitals, made orthogonal by Löwdin's method, and our own script averages over energy, so counts and shares are approximate.", "A shell's centre is the mean energy of the middle 80% of its filled states, over all its element's atoms, and its marks are the means around their 10% and 90% points. Its count includes its share of the bonds, so a formally empty shell has one too.", "Energies are from the valence-band top, and states are counted down to −12 eV. A shell may have gaps between its marks, so its centre is a mean and needn't be a level. Weight in a distant band can pull a mark far out, and the centre too.", "The shares of the highest filled and the lowest empty state are means over any states that are degenerate with them. Those within 0.3 eV can differ, since a flatter band nearby can outweigh that state.", "The rest of the states lies in shells that aren't named, such as most elements' outer s, or in no orbital, as between the atoms.", "The remaining notes are on the crystal's structure and ground state.", "In a crystal of molecules, the gap in r²SCAN+rVV10 was typically 35 to 45% narrower than by G₀W₀ in our tests."], "caution": "Some of these results are doubtful; see the notes after them.", "structure": {"cell": {"a": 7.041, "b": 8.497, "c": 9.127, "alpha": 87.51, "beta": 68.23, "gamma": 67.53}, "sites": [["C", "2i", 0.128, 0.3864, 0.1715], ["C", "2i", 0.1438, 0.2745, 0.2843], ["C", "2i", 0.2011, 0.5195, 0.1671], ["C", "2i", 0.2241, 0.9467, 0.7048], ["C", "2i", 0.2281, 0.2955, 0.3954], ["C", "2i", 0.2702, 0.856, 0.9213], ["C", "2i", 0.2738, 0.743, 0.043], ["C", "2i", 0.2782, 0.0621, 0.7623], ["C", "2i", 0.2919, 0.4297, 0.3903], ["C", "2i", 0.3085, 1.0034, 0.9024], ["H", "2i", 0.0605, 0.3755, 0.0851], ["H", "2i", 0.0919, 0.1695, 0.2872], ["H", "2i", 0.1885, 0.9354, 0.6014], ["H", "2i", 0.2416, 0.209, 0.4847], ["H", "2i", 0.2955, 0.1755, 0.7124], ["H", "2i", 0.3556, 0.4549, 0.474], ["H", "2i", 0.3504, 0.0636, 0.9805], ["B", "2i", 0.3363, 0.6981, 0.2882], ["O", "2i", 0.2173, 0.8209, 0.8005], ["O", "2i", 0.3624, 0.7727, 0.1379], ["N", "2i", 0.1953, 0.6251, 0.0513], ["N", "2i", 0.278, 0.5392, 0.2792], ["F", "2i", 0.1602, 0.8188, 0.4113], ["F", "2i", 0.4699, 0.3528, 0.6842]], "relaxed_in": "r²SCAN+rVV10", "starting_structure": "a measured one from the Crystallography Open Database"}, "values": {"filled_shells": {"C 2p": {"electrons_per_atom": 2.6, "centre_eV": -5.21, "lower_mark_eV": -9.7, "upper_mark_eV": -1.2}, "H 1s": {"electrons_per_atom": 0.7, "centre_eV": -6.3, "lower_mark_eV": -10.0, "upper_mark_eV": -3.9}, "B 2p": {"electrons_per_atom": 1.0, "centre_eV": -7.3, "lower_mark_eV": -9.6, "upper_mark_eV": -4.5}, "O 2p": {"electrons_per_atom": 4.3, "centre_eV": -5.27, "lower_mark_eV": -9.6, "upper_mark_eV": -1.9}, "N 2p": {"electrons_per_atom": 3.5, "centre_eV": -4.75, "lower_mark_eV": -10.2, "upper_mark_eV": -1.1}, "F 2p": {"electrons_per_atom": 5.5, "centre_eV": -4.9, "lower_mark_eV": -7.6, "upper_mark_eV": -3.4}}, "shares_within_0.3_eV_of_the_valence_band_top_percent": {"C 2p": 78, "N 2p": 20, "O 2p": 1, "the rest": 1}, "shares_within_0.3_eV_of_the_conduction_band_bottom_percent": {"C 2p": 71, "N 2p": 14, "O 2p": 11, "the rest": 3}, "shares_of_the_highest_filled_state_percent": {"C 2p": 78, "N 2p": 21, "the rest": 1}, "shares_of_the_lowest_empty_state_percent": {"C 2p": 71, "N 2p": 14, "O 2p": 12, "the rest": 3}}, "ground_state": {"method": "r²SCAN+rVV10", "program": "our DFT code", "energy_above_hull_meV_per_atom": 260, "magnetic_order": "none"}, "notes_on_the_results": {"notes": ["What a shell has below the lowest energy that is counted, as in the 2s bands of N, O and F, is left out, so its count can be short. That limit may run through a band here, so the marks and centres of N 2p may depend on it.", "The remaining notes are on the crystal's structure and ground state.", "Its volume ends 5% smaller than in the measured structure from which it began. The calculation leaves out thermal and zero-point expansion."]}, "run_times": {"this_property": ["Our DFT code, r²SCAN+rVV10 single point with density of states (48 atoms, 48 k-points, 441-point k-mesh for the density of states): 2.0 min on 16 vCPUs (Intel Xeon)."]}}